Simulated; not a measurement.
{"material": "amorphous Si₆₄B₃₆ oxynitride with 56% N", "family": "silicate glasses and oxynitrides", "design": {"base": "Si", "second": "B", "second_percent": 36, "third": null, "third_percent": 0, "fourth": null, "fourth_percent": 0, "nitrogen": 56}, "nominal_atomic_percent": {"B": 14.86, "N": 32.88, "O": 25.83, "Si": 26.43}, "method": "One cell of this glass, which learned potentials quenched from the melt and DFT then relaxed. One cell's values scatter about the glass's. Springs kept the hot anions from pairing. So fast a quench leaves more disorder than a real glass has, and the composition may really crystallise or unmix. VASP then calculated the cells in r²SCAN+rVV10 at one k-point, without spin. A cell counts as relaxed if no force is over 0.15 eV/Å. A learned potential proposes how the ions follow a strain or a field, and directions in which it slides are pinned. That can leave one cell's modulus a fifth too high. The moduli are Voigt's averages, an upper bound. Neighbours are counted within 1.32 times the cation's usual distance to its three nearest anions, and their means are over the cations. The mean bond length averages each kind of bond's median. The formation energy is from the elements' crystals and molecules, whose runs had their own cutoff and k-meshes, with no correction. The electrons' responses are plain r²SCAN's. The spectrum is of independent electrons on a finer mesh, with the empty bands raised by HSE06's shift. Tauc's line is fitted where α is 30,000 to 200,000 per cm, and no gap is given where it ends well below the cells' lowest transitions. The index is at 633 nm, from ε∞ in a finite field, with that spectrum's dispersion.", "check_against_measurements": {"summary": "Against measurements on dense films and bulk glasses of oxides and oxynitrides, this method's mean error, and its root-mean-square error in a change, were: density 1% low and 5% (45 cases); Young's modulus 18% low and 21% (29 cases); index 1% high and 3% (34 cases); dielectric constant κ 3% low and 37% (76 cases); Tauc gap 13% low and 23% (31 cases, and 1 with no value). Over amorphous materials of all sorts, they were 1% high and 2% for 50 bond lengths, and 1% high and 13% for 53 coordination numbers. No formation energy or thermal conductivity was compared.", "properties": {"density": {"bar": "met", "least_change_taken_as_resolved": "12%"}, "Young's modulus": {"bar": "missed, with an error in a change of 21% (23% among films), against a bar of 11% and 64% for predicting no change", "least_change_taken_as_resolved": "26%"}, "refractive index": {"bar": "missed, with an error in a change of 4.1% among films, against a bar of 3.5% and 19% for predicting no change", "least_change_taken_as_resolved": "7%"}, "dielectric constant κ": {"bar": "missed, with an error in a change of 37% (45% among films), against a bar of 15% and 90% for predicting no change", "least_change_taken_as_resolved": "57%"}, "Tauc gap": {"bar": "missed, with an error in a change of 23%, against a bar of 9% and 39% for predicting no change", "least_change_taken_as_resolved": "26%"}, "mean bond length": {"bar": "missed, with an error in a change of 2.7% among films, against a bar of 2% and 22% for predicting no change", "least_change_taken_as_resolved": "4%"}, "mean coordination number": {"bar": "missed, with an error in a change of 13% (15% among films), against a bar of 10% and 69% for predicting no change", "least_change_taken_as_resolved": "17%"}}}, "caution": "Some of these results are doubtful; see the notes after them.", "atoms_in_the_cell": {"B": 14, "N": 32, "O": 25, "Si": 26}, "density_g_per_cm3": 2.543, "youngs_modulus_gpa": 126.812, "mean_coordination": 3.625, "mean_bond_length_angstrom": 1.624, "formation_energy_ev_per_atom": -1.713, "static_dielectric_constant": 5.488, "refractive_index": 1.759, "tauc_gap_ev": 5.409, "bulk_modulus_gpa": 76.473, "shear_modulus_gpa": 51.818, "electronic_dielectric_constant": 3.031, "hse06_gap_between_levels_at_gamma_ev": 4.669, "failures": [], "structure_from_the_learned_potential": {"cubic_cell_side_angstrom": 10.434, "positions_angstrom": {"B": [[4.942, 10.022, 10.384], [0.526, 3.238, 2.52], [4.848, 4.673, 2.746], [4.334, 9.112, 3.36], [3.263, 8.589, 9.514], [7.804, 5.235, 7.915], [9.376, 4.912, 3.535], [2.513, 8.808, 7.09], [1.867, 6.77, 0.222], [0.715, 2.34, 8.254], [4.144, 10.395, 8.078], [6.555, 5.599, 1.282], [5.641, 6.954, 3.181], [1.994, 8.045, 5.37]], "N": [[2.61, 7.291, 9.589], [3.44, 3.419, 6.485], [7.766, 3.912, 8.035], [1.352, 1.717, 7.061], [4.087, 4.154, 1.633], [4.881, 7.153, 8.205], [3.041, 9.556, 2.882], [9.138, 2.472, 5.995], [9.649, 7.518, 0.07], [8.665, 0.664, 1.975], [5.077, 0.224, 9.105], [4.392, 4.021, 3.974], [5.801, 0.401, 0.864], [6.361, 4.61, 0.228], [9.662, 6.063, 2.722], [9.19, 4.671, 10.427], [7.677, 6.534, 8.1], [9.875, 3.567, 3.408], [9.931, 1.537, 8.484], [1.615, 7.621, 1.392], [5.793, 5.684, 2.481], [2.839, 0.967, 4.843], [1.08, 3.692, 8.516], [9.896, 8.699, 2.666], [4.188, 0.672, 6.832], [1.545, 7.5, 4.115], [4.387, 7.687, 3.073], [9.303, 7.726, 5.197], [3.237, 8.699, 5.814], [3.106, 9.376, 8.302], [1.245, 8.215, 6.62], [7.427, 2.184, 9.986]], "O": [[0.864, 4.24, 5.837], [9.38, 8.553, 7.926], [6.765, 7.353, 3.844], [1.729, 3.719, 2.939], [5.087, 9.85, 4.251], [3.838, 4.944, 9.434], [0.421, 10.15, 0.656], [5.599, 5.485, 6.184], [4.05, 9.016, 0.145], [8.123, 10.192, 9.815], [6.686, 8.059, 6.271], [10.228, 6.017, 8.392], [6.228, 3.022, 5.919], [7.834, 9.666, 4.328], [8.926, 5.022, 4.87], [3.199, 1.71, 2.36], [7.558, 6.478, 1.13], [1.261, 5.517, 0.16], [0.78, 0.713, 3.084], [2.563, 5.745, 7.342], [7.386, 9.016, 1.766], [4.683, 2.667, 9.873], [7.494, 1.228, 7.555], [9.91, 10.238, 6.092], [0.343, 2.461, 1.366]], "Si": [[3.552, 6.275, 8.553], [7.715, 3.866, 9.899], [0.188, 8.574, 1.098], [10.336, 0.911, 1.703], [2.0, 4.271, 7.032], [2.392, 0.624, 3.269], [4.699, 4.147, 0.066], [7.449, 10.389, 0.894], [10.234, 7.411, 3.736], [5.781, 1.527, 9.987], [2.611, 7.904, 2.757], [9.215, 7.237, 8.818], [10.07, 8.65, 6.456], [8.363, 1.129, 8.969], [3.268, 3.259, 2.792], [6.037, 6.834, 7.145], [10.147, 1.238, 6.741], [7.57, 2.655, 6.755], [2.932, 1.775, 6.337], [9.119, 6.145, 1.05], [8.47, 9.613, 2.849], [9.914, 3.723, 5.154], [7.599, 8.17, 4.95], [0.262, 4.869, 9.477], [3.964, 10.186, 5.411], [4.914, 4.046, 5.66]]}}, "structure_relaxed_by_dft": {"cubic_cell_side_angstrom": 10.414, "positions_angstrom": {"B": [[4.922, 9.994, 10.398], [0.518, 3.245, 2.5], [4.847, 4.682, 2.728], [4.356, 9.099, 3.355], [3.228, 8.582, 9.513], [7.815, 5.214, 7.858], [9.338, 4.904, 3.524], [2.493, 8.81, 7.098], [1.861, 6.754, 0.228], [0.718, 2.328, 8.247], [4.126, 10.371, 8.087], [6.534, 5.601, 1.246], [5.66, 6.937, 3.173], [2.002, 8.019, 5.378]], "N": [[2.596, 7.274, 9.574], [3.431, 3.423, 6.473], [7.744, 3.891, 7.998], [1.355, 1.708, 7.047], [4.069, 4.176, 1.617], [4.851, 7.166, 8.183], [3.054, 9.545, 2.891], [9.124, 2.446, 5.974], [9.638, 7.506, 0.067], [8.658, 0.668, 1.981], [5.074, 0.195, 9.103], [4.39, 4.025, 3.959], [5.786, 0.408, 0.886], [6.327, 4.608, 0.195], [9.63, 6.054, 2.716], [9.165, 4.651, 10.4], [7.653, 6.502, 8.105], [9.847, 3.564, 3.387], [9.914, 1.518, 8.473], [1.613, 7.606, 1.397], [5.807, 5.674, 2.466], [2.866, 0.985, 4.825], [1.075, 3.686, 8.494], [9.897, 8.696, 2.674], [4.18, 0.674, 6.841], [1.56, 7.477, 4.117], [4.402, 7.667, 3.078], [9.296, 7.698, 5.194], [3.227, 8.708, 5.823], [3.064, 9.382, 8.314], [1.247, 8.176, 6.63], [7.397, 2.181, 9.954]], "O": [[0.854, 4.229, 5.807], [9.341, 8.549, 7.911], [6.78, 7.335, 3.844], [1.724, 3.72, 2.928], [5.103, 9.835, 4.256], [3.813, 4.922, 9.382], [0.419, 10.139, 0.645], [5.607, 5.475, 6.18], [4.011, 9.006, 0.176], [8.086, 10.167, 9.818], [6.682, 8.05, 6.278], [10.204, 6.006, 8.372], [6.211, 3.001, 5.897], [7.833, 9.653, 4.348], [8.872, 5.002, 4.871], [3.221, 1.72, 2.334], [7.535, 6.486, 1.068], [1.25, 5.5, 0.173], [0.8, 0.736, 3.071], [2.538, 5.75, 7.309], [7.374, 9.001, 1.797], [4.647, 2.642, 9.864], [7.487, 1.199, 7.53], [9.92, 10.205, 6.071], [0.349, 2.467, 1.34]], "Si": [[3.532, 6.272, 8.524], [7.683, 3.863, 9.858], [0.19, 8.561, 1.098], [10.327, 0.92, 1.694], [1.983, 4.269, 7.013], [2.415, 0.641, 3.252], [4.67, 4.138, 0.048], [7.427, 10.375, 0.924], [10.232, 7.394, 3.733], [5.762, 1.512, 9.968], [2.623, 7.894, 2.758], [9.182, 7.227, 8.801], [10.061, 8.616, 6.451], [8.338, 1.114, 8.955], [3.268, 3.271, 2.777], [6.035, 6.827, 7.157], [10.136, 1.22, 6.729], [7.557, 2.629, 6.728], [2.935, 1.776, 6.328], [9.097, 6.136, 1.043], [8.473, 9.606, 2.87], [9.878, 3.709, 5.134], [7.597, 8.149, 4.958], [0.257, 4.855, 9.464], [3.977, 10.175, 5.409], [4.906, 4.045, 5.65]]}}, "notes_on_the_results": {"known_limit": "Over the 6 cells of amorphous Si₆₄B₃₆ oxynitride with 56% N, 14 of the 89 B atoms have only two neighbours. The learned potential's fast quench often leaves such atoms, so boron's coordination here, and the properties that depend on it, needn't be a real glass's."}, "run_times": ["melt and quench on the learned potential PET-MAD-S 1.6 (with VASP's single points, to correct its pressure), 6 runs (97 to 104 atoms): 4,883 to 8,718 s each on 4 vCPUs (AMD EPYC).", "r²SCAN+rVV10 relaxation in VASP, 6 runs (97 to 104 atoms): 247 to 741 s each on 16 vCPUs (AMD EPYC, Intel Xeon).", "r²SCAN response to a field in VASP, 4 runs (97 to 104 atoms): 384 to 1,427 s each on 16 vCPUs (AMD EPYC, Intel Xeon).", "r²SCAN response to a field in VASP (again, by damped steps, as the Born charges had missed their sum rule) (97 atoms): 2,060 s on 16 vCPUs (AMD EPYC).", "r²SCAN+rVV10 force constants in VASP, 4 runs (97 to 104 atoms): 430 to 726 s each on 16 vCPUs (AMD EPYC, Intel Xeon).", "r²SCAN+rVV10 elastic constants in VASP, 6 runs (97 to 104 atoms): 655 to 1,036 s each on 16 vCPUs (AMD EPYC, Intel Xeon).", "HSE06 levels in VASP, 4 runs (97 to 104 atoms): 109 to 193 s each on 16 vCPUs (AMD EPYC).", "r²SCAN optical spectrum in VASP, 4 runs (97 to 104 atoms): 377 to 784 s each on 16 vCPUs (AMD EPYC, Intel Xeon)."]}